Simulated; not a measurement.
{"title": "Further dissociation, on bare Ta(110): first MoCl₅ dissociates at its bond to Cl; and in this step the fragment gives Cl to the face", "sort": "further dissociation", "process": "Steps of this sort occur in chemical vapour and atomic layer deposition. These molecules and this surface are one of many combinations that were calculated for comparison, and need not be a working process.", "equation": "MoCl₄* → MoCl₃* + Cl*", "notation": "A star marks what is bound to the surface.", "surface": "bare Ta(110), carrying the product of MoCl₅ → MoCl₄* + Cl*. Its Mo atom is bonded to four Ta of the face's own", "molecules": ["MoCl₅, molybdenum pentachloride"], "series": [{"series": "on several surfaces: first MoCl₅ dissociates at its bond to Cl; and in this step the fragment gives Cl to the face", "what_changes": "the surface", "here": "bare Ta(110)"}, {"series": "on bare Ta(110): first MCl₅ dissociates at its bond to Cl; and in this step the fragment gives Cl to the face", "what_changes": "the central atom M", "here": "Mo"}, {"series": "on bare Ta(110): first a precursor of Mo dissociates at its bond to Cl; and in this step the fragment gives Cl to the face", "what_changes": "the rest of the precursor", "here": "MoCl₅"}, {"series": "on bare Ta(110): MoCl₅ loses one Cl after another, the first as it arrives from the gas", "what_changes": "the number of ligands already lost", "here": 1}], "method": {"slab": "The slab was cut from the bulk crystal, with 4 atomic layers. The lowest 2 are held at the bulk's places. The cell has r²SCAN+rVV10's own lattice constants. For this record DFT relaxed all but the 32 held atoms of the slab's 70 (MoTa₆₄Cl₅), in a periodic cell of 11.41 by 11.41 Å at 109° (1.23 nm²) that is 22.5 Å high.", "dft": "Plane-wave PAW DFT in our DFT code, with a cutoff of 510 eV (around which the plane waves fade out), a 3×3 mesh of k-points shifted from Γ by 0.5 and 0.5 of a step, Gaussian smearing of 0.2 eV and a dipole correction. Structures were converged on r²SCAN+rVV10's own forces, to 0.03 eV/Å unless a doubt says otherwise, by our optimiser, in which a learned potential only chooses the next point. Each energy is then a single point with a search for lower electronic states, magnetic ones included. The values in rev-vdW-DF2 and RPBE are such single points on r²SCAN+rVV10's structures, and not those methods' own minima or saddles. RPBE has no dispersion term, so can put a state that dispersion binds, as it does a large adsorbed molecule, far too high.", "search": "Paths were searched with the potential PET-MAD (PET-MAD-S 1.6, learned from r²SCAN without spin), with D3(BJ) added. From 12 choices of reacting atoms it relaxed 252 poses with the bonds half made, tried to climb from 14 of them to saddles, and drove the bonds from 20 other starts, and found 31 paths, repeats included. The choices were of these sorts: towards a Ta atom bonded to two Cl, one Mo and ten Ta; towards a Ta atom bonded to one Cl and ten Ta. A second learned potential made 125 further searches for saddles. 7 of the lowest paths were then tried in DFT. The record gives one that runs downhill from the gas if there is one, and otherwise the lowest, preferring those without side reactions. Each saddle has a negative curvature in DFT, and was followed down on both sides. A lower path, or another reaction altogether, may exist.", "zero_point_terms": "They are harmonic, from the vibrations of 8 atoms at and around the reacting bonds, with all the others held. Each is for r²SCAN+rVV10's own states, and needn't suit a method whose value is between others.", "warnings": "The optimiser's points go through the program's interface for dynamics, which can warn of a trajectory's energy whenever the search jumps to an unrelated structure. A real change of electronic state at a given structure shows against its single point, and is then listed as a doubt."}, "known_errors": ["This sort of step hasn't been checked against measurements. Where 17 of our saddles' energies from the gas were set against experiments, mostly for small molecules on silicon and metals, r²SCAN+rVV10 was off by 0.38 eV on average (70% of their mean size), and too low in 16. On the same structures the error was 0.30 eV (55%) in rev-vdW-DF2, 0.28 eV (51%) in RPBE.", "In 97 random steps of this kind, searched with one potential, a second search with twice the tries found a path more than 0.1 eV lower, or one with no barrier, in 16, where barriers averaged 0.9 eV. Three slower ones hadn't ended, and neither search can find a mechanism that wasn't among its routes.", "On our structures, mostly of non-metals, VASP's single points repeated 133 of r²SCAN+rVV10's barriers to 0.008 eV on average (1% of their mean size), and 159 reaction energies to 0.012 eV (1%). A finer k-mesh moved such values by under 0.01 eV on average (under 1%), and by 0.17 eV at most.", "Energies are electronic ones, extrapolated to no smearing, with no zero-point, thermal or entropy terms and no spin–orbit coupling. They hold for this slab and coverage, and the slab's size wasn't varied for this case."], "doubts": ["Some of these results are doubtful; see the notes after them."], "reacting_bonds": {"site_and_mechanism": "towards a Ta atom bonded to one Cl and ten Ta", "bonds_to_break": ["Mo65–Cl68"]}, "outcome": "One saddle was found on the path.", "values": [{"quantity": "barrier", "definition": "The energy of the saddle less that of the surface before the step.", "eV": {"r²SCAN+rVV10": 0.12, "rev-vdW-DF2": 0.09, "RPBE": 0.09}, "agreement": "The slab's 2 methods with dispersion span 0.03 eV, or 25% of r²SCAN+rVV10's value.", "zero_point_term_to_add_eV": {"r²SCAN+rVV10": -0.02}}, {"quantity": "reverse barrier, with further reactions", "definition": "The energy of the saddle less that of the path's end. It isn't that of the equation as written, since other bonds have changed too (in the path's end, Mo65–Cl67 parted).", "eV": {"r²SCAN+rVV10": 0.43, "rev-vdW-DF2": 0.46, "RPBE": 0.49}, "agreement": "The slab's 2 methods with dispersion span 0.03 eV, or 7% of r²SCAN+rVV10's value.", "zero_point_term_to_add_eV": {"r²SCAN+rVV10": -0.01}}, {"quantity": "reaction energy, with further reactions", "definition": "The energy of the path's end less that of the surface before the step. It's negative where the step releases energy. The product is the minimum in which this path ends, and may not be the lowest. It isn't that of the equation as written, since other bonds have changed too (in the path's end, Mo65–Cl67 parted).", "eV": {"r²SCAN+rVV10": -0.31, "rev-vdW-DF2": -0.38, "RPBE": -0.4}, "agreement": "The slab's 2 methods with dispersion agree on the sign, and span 0.07 eV, or 23% of r²SCAN+rVV10's value. RPBE, without dispersion, has the same sign as r²SCAN+rVV10.", "zero_point_term_to_add_eV": {"r²SCAN+rVV10": 0.0}}], "rate_constants": {"about": "log₁₀ of rates in s⁻¹ over one saddle at one site, by harmonic transition-state theory. Each takes its method's energies, and r²SCAN+rVV10's quantum vibrations of the atoms that the zero-point terms cover, with those under 50 cm⁻¹ raised to that. The spread is that of the methods with dispersion. It isn't the whole error, since tunnelling, other paths, anharmonic motion and the other atoms' entropy are left out. None is given where a barrier is too low for the theory, or from a molecule that the method binds by under 3kT. They haven't been checked against measurements, and aren't rates of growth or etching.", "tables": [{"of": "From the surface before the step over the saddle.", "rates": [{"celsius": 100, "log10_per_second": {"r²SCAN+rVV10": 11.3, "rev-vdW-DF2": 11.7, "RPBE": 11.6}, "spread_in_decades": 0.4}, {"celsius": 200, "log10_per_second": {"r²SCAN+rVV10": 11.7, "rev-vdW-DF2": 12.0, "RPBE": 11.9}, "spread_in_decades": 0.3}, {"celsius": 300, "log10_per_second": {"r²SCAN+rVV10": 11.9, "rev-vdW-DF2": 12.1, "RPBE": 12.1}, "spread_in_decades": 0.2}, {"celsius": 400, "log10_per_second": {"r²SCAN+rVV10": 12.0, "rev-vdW-DF2": 12.2, "RPBE": 12.2}, "spread_in_decades": 0.2}]}]}, "states": {"about": "All of these are r²SCAN+rVV10's, unless a key names another method. An atom's number is its place in the cell, and a bonded neighbour is any atom within about 1.3 times the sum of the covalent radii, which at a saddle can be a mere contact. Energies count from the surface before the step, with any arriving gas far away. An imaginary wavenumber is from DFT's curvature along a direction that the optimiser's model gave, so its size is a lower limit. A d band's centre is taken from 10 eV below the Fermi level to 5 eV above. The dipole is the whole cell's, and is positive where its positive end is on top.", "in_order": [{"state": "the surface before the step", "is": "a minimum", "energy_eV": 0.0, "lengths_Å": {"Mo65–Cl68": 2.53}, "bonded_neighbours_Å": {"Mo65": "Cl69 2.52, Cl67 2.52, Cl70 2.53, Cl68 2.53, Ta53 2.60, Ta52 2.60, Ta49 2.92, Ta56 2.97", "Cl68": "Mo65 2.53, Ta49 2.63, Ta64 2.65, Ta52 2.75"}, "bader_charges_e": {"Mo65": 0.34, "Cl68": -0.71}, "work_function_eV": 4.04, "d_band_centres_from_the_fermi_level_eV": {"Mo65": -0.48}, "dipole_e_Å": 0.67}, {"state": "the path's start", "is": "a minimum", "energy_eV": 0.0, "lengths_Å": {"Mo65–Cl68": 2.53}}, {"state": "the saddle", "is": "a saddle", "energy_eV": 0.12, "lengths_Å": {"Mo65–Cl68": 2.98}, "imaginary_wavenumber_per_cm": 55, "bonded_neighbours_Å": {"Mo65": "Cl69 2.55, Cl70 2.55, Cl67 2.66, Cl68 2.98, Ta53 2.58, Ta52 2.59, Ta49 2.70, Ta56 3.16", "Cl68": "Ta64 2.55, Ta49 2.65, Ta61 2.72, Mo65 2.98"}, "bader_charges_e": {"Mo65": 0.21, "Cl68": -0.72}, "work_function_eV": 4.08, "dipole_e_Å": 0.64, "other_bonds_since_the_reactants": "Ta61–Cl68 formed, and Ta52–Cl68 parted"}, {"state": "the path's end", "is": "a minimum", "energy_eV": -0.31, "lengths_Å": {"Mo65–Cl68": 3.52}, "bonded_neighbours_Å": {"Mo65": "Cl69 2.49, Cl70 2.51, Ta53 2.52, Ta52 2.55, Ta49 2.79, Ta56 2.93", "Cl68": "Ta64 2.52, Ta61 2.56, Ta49 2.73"}, "bader_charges_e": {"Mo65": -0.03, "Cl68": -0.71}, "work_function_eV": 4.1, "dipole_e_Å": 0.63, "other_bonds_since_the_reactants": "Ta60–Cl67 and Ta61–Cl68 formed, and Ta52–Cl68, Ta53–Cl67 and Mo65–Cl67 parted"}]}, "structures": {"about": "Positions in Å of the reacting groups and the atoms that hold them, with the vacuum along +z. The slab is periodic in its plane, so two bonded atoms may be printed a cell apart. The minima and saddles are r²SCAN+rVV10's.", "the path's start": "Ta49 3.87 5.33 12.97; Ta52 4.70 2.61 12.90; Ta61 0.88 5.36 12.97; Ta64 1.84 2.67 12.92; Mo65 5.71 4.03 14.82; Cl68 3.21 3.71 14.93", "the saddle": "Ta49 3.86 5.33 12.93; Ta52 4.68 2.63 12.83; Ta61 0.90 5.38 13.04; Ta64 1.84 2.64 12.94; Mo65 5.48 4.17 14.76; Cl68 2.49 4.16 14.88", "the path's end": "Ta49 3.84 5.30 12.99; Ta52 4.71 2.64 12.85; Ta61 0.89 5.44 13.00; Ta64 1.86 2.65 12.94; Mo65 5.68 4.08 14.71; Cl68 2.16 4.24 14.87"}, "notes_on_the_results": {"doubts": ["The prepared surface is metastable. In r²SCAN+rVV10 the step before also gave a product 0.37 eV lower, in which a further proton or ligand had moved.", "By the path's end, Mo65–Cl67 parted too. The equation doesn't show that, and the energies include it."]}, "run_times": ["search for the lowest product with the learned potential PET-MAD and D3(BJ), 3 runs (70 atoms): 204 to 463 s each on 16 vCPUs (AMD EPYC, Intel Xeon).", "first guesses at the step's saddles with the learned potential PET-MAD and D3(BJ), 2 runs (70 atoms): 84 to 357 s each on 16 vCPUs (AMD EPYC, Intel Xeon).", "relaxations with a learned potential, and not DFT, 2 runs (70 atoms): 7 to 60 s each on one shared H100.", "checks of the proposed structures with the learned potential PET-MAD and D3(BJ), 2 runs (70 atoms): 15 to 63 s each on 8 vCPUs (Intel Xeon).", "r²SCAN+rVV10 relaxation in our DFT code, with the learned potential PET-MAD choosing the steps, 4 runs (64 to 70 atoms): 312 to 485 s each on 16 vCPUs (AMD EPYC, Intel Xeon, Intel Xeon Platinum 8375C).", "r²SCAN+rVV10 single point in our DFT code, with a search for lower electronic states, 7 runs (64 to 70 atoms): 1,048 to 5,963 s each on 16 vCPUs (AMD EPYC, Intel Xeon).", "r²SCAN+rVV10 relaxation of a molecule in our DFT code, with the learned potential PET-MAD choosing the steps (6 atoms): 71 s on 8 vCPUs (AMD EPYC).", "r²SCAN+rVV10 single point of a molecule in our DFT code, with a search for lower electronic states (6 atoms): 48 s on 8 vCPUs (AMD EPYC).", "r²SCAN+rVV10 relaxation in our DFT code, with the learned potential PET-MAD choosing the steps, 4 runs (70 atoms): 730 to 1,758 s each on 32 vCPUs (AMD EPYC, AMD EPYC 9755, Intel Xeon).", "r²SCAN+rVV10 single point in our DFT code, with a search for lower electronic states, 4 runs (70 atoms): 522 to 1,197 s each on 32 vCPUs (AMD EPYC, AMD EPYC 9755, Intel Xeon).", "search for the step's paths with the learned potential PET-MAD and D3(BJ) (70 atoms): 822 s on 16 vCPUs (AMD EPYC).", "searches for saddles and their ends with a learned potential, and not DFT, 3 runs (70 atoms): 6 to 89 s each on one shared H100.", "turning groups about their bonds, with no energies: 2 s on 4 vCPUs (Intel Xeon).", "r²SCAN+rVV10 search for saddles and their ends in our DFT code, with the learned potential PET-MAD choosing the steps (70 atoms): 21,702 s on 16 vCPUs (Intel Xeon).", "rev-vdW-DF2 single point in our DFT code, with a search for lower electronic states (70 atoms): 572 s on 16 vCPUs (AMD EPYC).", "RPBE single point in our DFT code, with a search for lower electronic states (70 atoms): 650 s on 16 vCPUs (AMD EPYC).", "rev-vdW-DF2 single points on 2 structures in our DFT code, with a search for lower electronic states (70 atoms): 941 s on 16 vCPUs (AMD EPYC).", "RPBE single points on 2 structures in our DFT code, with a search for lower electronic states (70 atoms): 1,613 s on 16 vCPUs (Intel Xeon).", "r²SCAN+rVV10 force constants by finite differences in our DFT code, 3 runs (70 atoms): 2,213 to 5,492 s each on 16 vCPUs (AMD EPYC, Intel Xeon)."]}